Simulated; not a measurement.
{"formula": "Rb2B2Se7", "space_group": "C2/c", "property": "electric field gradients and quadrupole couplings", "method": {"name": "r²SCAN+rVV10", "program": "dft", "known_error": "In our tests on 74 crystals, 83 quadrupole couplings of various elements lay typically 10% from the measured ones, and within 25% four times in five, though small ones can be far off."}, "notes": ["The gradients are for atoms at rest. Vzz is the tensor's principal value of largest size. A coupling is the size of eQVzz/h, for the isotope's tabulated quadrupole moment Q (Stone, IAEA, INDC(NDS)-0833, 2021). A site's number counts its element's sites in the structure's order.", "The remaining notes are on the crystal's structure and ground state.", "The gap in r²SCAN+rVV10 is typically 20 to 30% too narrow, by our tests."], "caution": "Some of these results are doubtful; see the notes after them.", "values": {"sites": {"Rb": {"Vzz_1e21_V_per_m2": 1.71, "asymmetry": 0.5, "isotope": "87Rb", "quadrupole_coupling_size_MHz": 5.52, "highest_NQR_line_MHz": 2.87}, "B": {"Vzz_1e21_V_per_m2": 0.24, "asymmetry": 0.83, "Vzz_axis": "at 87° to its shortest bond (to Se)", "isotope": "11B", "quadrupole_coupling_size_MHz": 0.231, "highest_NQR_line_MHz": 0.128}, "Se1": {"Vzz_1e21_V_per_m2": 25.2, "asymmetry": 0.91}, "Se2": {"Vzz_1e21_V_per_m2": 51.5, "asymmetry": 0.9}, "Se3": {"Vzz_1e21_V_per_m2": 51.4, "asymmetry": 0.86}, "Se4": {"Vzz_1e21_V_per_m2": 47.6, "asymmetry": 0.99}}}, "structure": {"cell": {"a": 15.723, "b": 7.248, "c": 12.388, "beta": 121.09}, "sites": [["Rb", "8f", 0.1046, 0.2312, 0.0197], ["B", "8f", 0.1161, 0.2709, 0.3487], ["Se", "4e", 0, 0.4539, 0.25], ["Se", "8f", 0.0817, 0.014, 0.2671], ["Se", "8f", 0.1301, 0.2917, 0.5218], ["Se", "8f", 0.228, 0.3851, 0.3337]], "relaxed_in": "r²SCAN+rVV10", "starting_structure": "a measured one from the Crystallography Open Database"}, "ground_state": {"method": "r²SCAN+rVV10", "program": "dft", "energy_above_hull_meV_per_atom": 0, "magnetic_order": "none"}, "notes_on_the_results": {"notes": ["By Löwdin's projections, B's p orbital along the axis of Vzz holds 0.78 electrons, and the two across it 0.80 each on average. These counts move charge from anions to cations, so they compare only between sites with like neighbours, and to about 0.03 electron. In our tests an imbalance of under 0.2 electron followed the gradient poorly.", "Where the asymmetry is near 1, Vzz's sign and axis say little."]}, "run_times": {"this_property": ["r²SCAN+rVV10 single point with electric field gradients (22 atoms, 60 k-points): 22 s on 16 vCPUs (AMD EPYC).", "r²SCAN+rVV10 single point (22 atoms, 60 k-points): 25 s on 16 vCPUs (AMD EPYC).", "Together these used 13 vCPU-minutes."]}}